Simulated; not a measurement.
{"formula": "LaRe2Si2", "space_group": "Imma", "property": "relaxed structure and formation energy", "method": {"name": "r²SCAN", "program": "our DFT code", "known_error": "On alloys and other crystals with few anions or none in our tests, it missed measured formation enthalpies by 0.05 eV per atom and volumes by 1.5% on average. Its competing phases and elements may have used one too. Put on one zero, their energies agreed within 0.13 meV per atom in nine of ten, but about one magnetic run in fifty ended in another state."}, "notes": ["A learned potential took the relaxation's first steps, and DFT finished it. No distortion of lower symmetry was looked for, except any that an order of spins or orbitals brings, so the crystal may be unstable against one.", "The values with spin–orbit coupling rest on a further run, with no atom moved. All the others leave it out. In our tests on six compounds, our DFT code and VASP differed by 0.01 eV per atom on average in the coupling's effect on the formation energy.", "The hull is built from a list of measured and predicted phases of these elements, in the same method. Most of those were relaxed by a learned potential and then loosely by DFT, which in a few left the potential's cell as it was.", "In our tests the cohesive energies of 22 transition metals missed by 0.4 eV per atom on average, and a compound carries its elements' errors in proportion.", "The states at the Fermi level are averaged over about 0.1 eV.", "A label such as Re1 counts that element's sites, in the structure's order.", "The formation energy is relative to double hcp La, hcp Re and diamond Si."], "structure": {"cell": {"a": 4.154, "b": 4.247, "c": 21.01}, "sites": [["La", "4e", 0, 0.25, 0.1623], ["Re", "4e", 0, 0.25, 0.4621], ["Re", "4e", 0, 0.25, 0.9649], ["Si", "4e", 0, 0.25, 0.6026], ["Si", "4e", 0, 0.25, 0.7215]], "relaxed_in": "r²SCAN", "before_relaxation": {"source": "a measured one from the Crystallography Open Database", "space_group": "Imma", "cell": {"a": 4.116, "b": 4.206, "c": 20.89}, "sites": [["La", "4e", 0, 0.25, 0.165], ["Re", "4e", 0, 0.25, 0.4619], ["Re", "4e", 0, 0.25, 0.9629], ["Si", "4e", 0, 0.25, 0.606], ["Si", "4e", 0, 0.25, 0.716]]}}, "values": {"formation_energy_eV_per_atom": -0.586, "energy_above_hull_meV_per_atom": 0, "cohesive_energy_eV_per_atom": 6.26, "band_gap_eV": 0.0, "states_at_fermi_level_per_eV_per_atom": 0.31, "unenhanced_sommerfeld_coefficient_mJ_per_K2_per_mol_of_atoms": 0.74, "density_g_per_cm3": 10.17, "volume_Å3_per_atom": 18.54, "magnetic_order": "none", "formation_energy_with_spin_orbit_eV_per_atom": -0.569, "band_gap_with_spin_orbit_eV": 0.0, "states_at_fermi_level_with_spin_orbit_per_eV_per_atom": 0.32, "dimensions_of_bonding": 3, "is_polar": false, "nearest_neighbours_Å": {"Si–Si": 2.4, "Re–Si": 2.52, "La–Si": 3.22}, "neighbours": {"La": "10 Si (8 at 3.22 and 2 at 3.24 Å) and 4 Re (2 at 3.34 and 2 at 3.41 Å)", "Re1": "2 Si at 2.52 Å, 8 Re (2 at 2.58, 2 at 2.66 and 4 at 2.97 Å) and 2 La at 3.34 Å [1 more Si at 2.95 Å]", "Re2": "2 Si at 2.52 Å, 8 Re (4 at 2.58 and 4 at 2.97 Å) and 2 La at 3.41 Å", "Si1": "1 Si at 2.50 Å, 4 Re at 2.52 Å and 4 La at 3.22 Å [1 more Re at 2.95 Å]", "Si2": "3 Si (2 at 2.40 and 1 at 2.50 Å) and 6 La (4 at 3.22 and 2 at 3.24 Å)"}, "lowest_mixture_of_other_formulas": [{"formula": "LaRe4Si2", "space_group": "Pnnm", "share_of_atoms": 0.509, "formation_energy_eV_per_atom": -0.47, "structure_is_by_analogy": true}, {"formula": "La2Re3Si5", "space_group": "P4/mnc", "share_of_atoms": 0.364, "formation_energy_eV_per_atom": -0.585, "structure_is_by_analogy": true}, {"formula": "La3Si4", "space_group": "Immm", "share_of_atoms": 0.127, "formation_energy_eV_per_atom": -0.783, "structure_is_from": "Alexandria"}], "energy_above_that_mixture_meV_per_atom": -34}, "measured": ["Measured at an unlisted temperature: a = 4.116 Å, b = 4.206 Å and c = 20.890 Å (Kristallografiya 22, 630, 1977; COD 1530561). The relaxed volume is 2.5% larger. In the measured cell, the relaxed fractional coordinates put every atom within 0.12 Å of its measured place. One Si atom's nearest Si in the measured crystal lies at 2.30 Å, and in the relaxed one those two lie 2.50 Å apart. Either the calculation or the measurement may be at fault, since published coordinates are often much less sure than the cell.", "Measured: density 10.42 g/cm³ (single crystal, X-ray density, X-ray diffraction).", "Measured: volume 18.08 Å³/atom (diffraction)."], "notes_on_the_results": {"notes": ["An estimate puts this formula's other structure higher. It rests on a stored DFT result in ABINIT's r²SCAN, shifted by a fit to the scale of our DFT code's r²SCAN. Only the shift depends on a structure that a learned potential relaxed. The nearest is in space group I4/mmm, and is estimated to lie about 130 meV per atom higher.", "The relaxed crystal is itself among the listed phases, one from the Materials Project, and the Materials Project or the COD lists a sample in its space group.", "No lower state came from starting with parallel or opposed spins."]}, "run_times": {"relaxation_and_ground_state": ["Our DFT code, r²SCAN single point, 7 runs (10 atoms): from 11 s (200 k-points, light settings) to 42 s (200 k-points, spin-polarised, light settings) on 4 vCPUs (AMD EPYC), summing to 2.8 min.", "Our DFT code, r²SCAN single point, 4 runs (20 atoms, 100 k-points, spin-polarised, light settings): 13 to 36 s each on 16 vCPUs, summing to 77 s.", "Our DFT code, r²SCAN relaxation (10 atoms, 200 k-points, 7 steps): 9 s on 16 vCPUs (AMD EPYC).", "Our DFT code, r²SCAN single point with band energies (10 atoms, 240 k-points, bands at 206 k-points): 13 s on 16 vCPUs (AMD EPYC).", "Our DFT code, r²SCAN single point with density of states (10 atoms, 147 k-points, 1,176-point k-mesh for the density of states): 8 s on 16 vCPUs (AMD EPYC).", "Our DFT code, r²SCAN+SOC single point with density of states (10 atoms, 147 k-points, 1,176-point k-mesh for the density of states): 28 s on 16 vCPUs (AMD EPYC).", "Together these used 47 vCPU-minutes."]}}